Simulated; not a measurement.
{"formula": "K2Fe2Cl7", "space_group": "C2/m", "property": "band gap", "method": {"name": "HSE06, without phonons or spin–orbit coupling", "program": "dft", "known_error": "In our tests on 44 magnetic insulators of 3d metals, HSE06 missed the measured gap, mostly an edge of absorption, by 0.7 eV on average, and was usually too wide."}, "notes": ["Whether the gap is direct is judged in the zone of the magnetic cell, which is twice as large as the crystal's primitive cell and folds its bands.", "The remaining notes are on the crystal's structure and ground state.", "r²SCAN+U+rVV10 can choose the wrong magnetic order, or give one to a crystal that really has none."], "caution": "Some of these results are doubtful; see the notes after them.", "structure": {"cell": {"a": 9.529, "b": 11.173, "c": 6.544, "beta": 97.72}, "sites": [["K", "4g", 0, 0.2764, 0], ["Fe", "4i", 0.2424, 0, 0.4436], ["Cl", "2c", 0, 0, 0.5], ["Cl", "4i", 0.3682, 0, 0.7559], ["Cl", "8j", 0.2616, 0.1668, 0.2611]], "relaxed_in": "r²SCAN+U+rVV10 (U = 2.5 eV on Fe)", "starting_structure": "a calculated one from the Alexandria database"}, "values": {"band_gap_eV": 1.28, "gap_type": "indirect, but nearly direct", "least_direct_gap_eV": 1.29, "sizes_of_the_largest_moments_within_atomic_spheres_μB": {"Fe": 3.74, "Cl": 0.15}}, "ground_state": {"method": "r²SCAN+U+rVV10", "program": "dft", "energy_above_hull_meV_per_atom": 98, "band_gap_eV": 0.99, "magnetic_order": "antiferromagnetic"}, "notes_on_the_results": {"notes": ["HSE06's state is the lower of two that were found with the d or f orbitals filled differently, by 12 meV per atom."]}, "run_times": {"this_property": ["HSE06 single point with band energies, 2 runs (22 atoms, 12 k-points, bands at 4 k-points, spin-polarised): 90 s to 2.0 min each on 32 vCPUs (Intel Xeon).", "PBEsol+U single point, 2 runs (22 atoms, 4 k-points, spin-polarised): 12 to 16 s each on 4 vCPUs (Intel Xeon).", "PBEsol+U search for the lowest filling of the orbitals (22 atoms, 4 k-points, spin-polarised, light settings): 4.8 min on 4 vCPUs (AMD EPYC).", "Together these used 2.2 vCPU-hours."]}}